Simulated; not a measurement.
{"formula": "ScGa(BO3)2", "space_group": "R-3", "property": "relaxed structure and formation energy", "method": {"name": "r²SCAN", "program": "dft", "known_error": "On oxides and halides in our tests, it missed measured formation enthalpies by 0.07 eV per atom and volumes by 1% on average. Its competing phases and elements may have used any of our builds. Put on one zero, their energies agreed within 0.13 meV per atom in nine of ten, but about one magnetic run in fifty ended in another state."}, "notes": ["A learned potential took the relaxation's first steps, and DFT finished it. No distortion of lower symmetry was looked for, except any that an order of spins or orbitals brings, so the crystal may be unstable against one.", "The hull is built from a list of measured and predicted phases of these elements, in the same method. Most of those were relaxed by a learned potential and then loosely by DFT, which in a few left the potential's cell as it was.", "In our tests the cohesive energies of 22 transition metals missed by 0.4 eV per atom on average, and a compound carries its elements' errors in proportion.", "Our list of phases has no other structure of this formula, so none was compared.", "The gap in r²SCAN is typically 20 to 30% too narrow, by our tests."], "structure": {"cell": {"a": 4.659, "c": 14.808}, "sites": [["Sc", "3a", 0, 0, 0], ["Ga", "3b", 0, 0, 0.5], ["B", "6c", 0, 0, 0.2442], ["O", "18f", 0.0129, 0.3018, 0.2461]], "relaxed_in": "r²SCAN", "before_relaxation": {"source": "a calculated one, made by putting other elements into a structure from the Materials Project or the Crystallography Open Database and relaxing it with the learned potential PET-OMat", "space_group": "R-3", "cell": {"a": 4.71, "c": 14.981}, "sites": [["Sc", "3a", 0, 0, 0], ["Ga", "3b", 0, 0, 0.5], ["B", "6c", 0, 0, 0.2443], ["O", "18f", 0.01, 0.2994, 0.2464]]}}, "values": {"formation_energy_eV_per_atom": -2.808, "energy_above_hull_meV_per_atom": 0, "cohesive_energy_eV_per_atom": 6.44, "band_gap_eV": 5.04, "gap_is_direct": false, "least_direct_gap_eV": 5.14, "density_g_per_cm3": 4.16, "volume_Å3_per_atom": 9.28, "magnetic_order": "none", "dimensions_of_bonding": 3, "is_polar": false, "nearest_neighbours_Å": {"B–O": 1.38, "Ga–O": 1.99, "Sc–O": 2.13}, "neighbours": {"Sc": "6 O at 2.13 Å [ScO₆ octahedron, angles 87 to 93°]", "Ga": "6 O at 1.99 Å [GaO₆ octahedron]", "B": "3 O at 1.38 Å", "O": "1 B at 1.38 Å, 1 Ga at 1.99 Å and 1 Sc at 2.13 Å"}, "shortest_distances_of_other_pairs_Å": {"Sc–Ga": 3.65}, "lowest_mixture_of_other_formulas": [{"formula": "GaBO3", "space_group": "R-3c", "share_of_atoms": 0.5, "formation_energy_eV_per_atom": -2.343, "structure_is_from": "the Materials Project"}, {"formula": "ScBO3", "space_group": "R-3c", "share_of_atoms": 0.5, "formation_energy_eV_per_atom": -3.273, "structure_is_from": "the Materials Project"}], "energy_above_that_mixture_meV_per_atom": 0}, "notes_on_the_results": {"notes": ["Through its 6 O, Sc shares corners with 6 Ga and 6 B. Through its 6 O, Ga shares corners with 6 Sc and 6 B. Through its 3 O, B shares corners with 3 Sc and 3 Ga.", "The formation energy is relative to hcp Sc (ferromagnetic in r²SCAN, unlike the real metal; the moments lower that metal by about 40 meV per Sc atom), α-Ga, α-rhombohedral B and O₂ molecules.", "The relaxed crystal is itself among the listed phases, one from our own calculations.", "No moments survive from a start with parallel spins.", "The band gap is indirect, from the zone-boundary point k = (0.5, 0, 0.5) to the zone-boundary point k = (0, 0.5, 1). The least direct gap lies at the zone-boundary point k = (0.5, 0, 0.5). Here k is in the reciprocal axes of the conventional cell."]}, "run_times": {"relaxation_and_ground_state": ["The learned potential PET-MAD, first guess at the structure, which DFT may not use (10 atoms): 24 s on 4 vCPUs (AMD EPYC).", "r²SCAN single point, 2 runs (10 atoms): 7 s (100 k-points, spin-polarised) and 10 s (448 k-points) on 4 vCPUs (AMD EPYC).", "r²SCAN relaxation (10 atoms, 100 k-points, 6 steps): 8 s on 4 vCPUs (AMD EPYC).", "r²SCAN single point with band energies, 3 runs (10 atoms, 100 k-points): from 5 s (bands at 19 k-points) to 11 s (bands at 139 k-points) on 4 vCPUs (AMD EPYC), summing to 23 s.", "Together these used 4.8 vCPU-minutes."]}}